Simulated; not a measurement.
{"formula": "Sc2W3O12", "space_group": "Pbcn", "property": "point defect", "of": {"defect": "Nb on W's site", "site": ["W", "8d", 0.1444, 0.3959, 0.3809]}, "method": {"name": "r²SCAN supercell at one k-point, searched from several starting structures in PBEsol, relaxed in VASP, given its energies by single points in our DFT code, corrected for its size, and set against HSE06's band edges", "program": "VASP 6.6.1 for the supercells' structures, with our DFT code for their energies, our DFT code for the band edges and the permittivity, and pydefect 0.10.1 for the correction", "known_error": "Twenty-four acceptors' levels were 0.26 eV from measured ones on average, and mostly too deep; formation energies were 0.5 eV off for Schottky and Frenkel pairs, nearly all in halides, and a like calculation of neutral oxygen vacancies was 0.8 eV off. All those tests but the oxygen vacancies' had VASP's energies for the supercells, and not our DFT code's. The cells weren't relaxed again in our DFT code, which would usually change the energies only slightly. A capture's relaxation and emission peak are more sensitive to that."}, "notes": ["Where Nb has a partly filled d or f shell, its levels are less sure, since r²SCAN misplaces such a shell.", "Only the nearest neighbours are listed, so longer bonds may be left out. In such a compound of W, HSE06's gap may be too wide as well as too narrow, and the levels' depths err with it. The edges' error also passes into the formation energies of charged states, and of those with a shallow or localised carrier.", "The remaining notes are on the crystal's structure and ground state.", "In a wide-gap oxide of Ti, V, Nb, Ta, Mo or W, the gap in r²SCAN is typically 0 to 15% below the measured edge of absorption, by our tests."], "values": {"host_band_gap_eV": 5.75, "stable_charges": null, "transition_levels": [{"charges": "+2/-1", "above_valence_band_eV": null, "below_conduction_band_eV": null}], "formation_energy_with_fermi_level_at_valence_band_top_eV": {"+2": -0.07, "+1": null, "0": 3.06, "-1": 4.34}, "formation_energy_with_fermi_level_in_mid_gap_eV": 1.47, "growth_for_these_energies": {"favours_the_defect": "most", "chemical_potentials_from_elements_at_0_K_eV": {"Nb": -7.54, "W": -5.95}, "in_equilibrium_with": ["O₂ gas at 1000 K and 1 bar", "solid WO₃ from the Materials Project", "solid ScNbO₄ from the Materials Project"]}, "unpaired_electrons": {"+2": 1, "-1": 0}, "capture_of_a_carrier": {"charge_before": 0, "captures": "electron", "zero_phonon_line_eV": 4.46, "relaxation_energy_eV": null, "mean_phonon_energy_meV": null, "huang_rhys_factor": null, "classical_barrier_to_nonradiative_capture_eV": null, "emission_peak_if_radiative_eV": null, "emission_width_at_300_K_eV": null}}, "structure": {"cell": {"a": 13.365, "b": 9.621, "c": 9.718}, "sites": [["Sc", "8d", 0.119, 0.2493, 0.0342], ["W", "4c", 0, 0.9755, 0.25], ["W", "8d", 0.1444, 0.3959, 0.3809], ["O", "8d", 0.0275, 0.3216, 0.4247], ["O", "8d", 0.0604, 0.1301, 0.8742], ["O", "8d", 0.0904, 0.0828, 0.1689], ["O", "8d", 0.1397, 0.4219, 0.9081], ["O", "8d", 0.1692, 0.3634, 0.2044], ["O", "8d", 0.2392, 0.3212, 0.4853]], "relaxed_in": "r²SCAN", "starting_structure": "a measured one from the Crystallography Open Database"}, "ground_state": {"method": "r²SCAN", "program": "our DFT code", "energy_above_hull_meV_per_atom": 0, "magnetic_order": "none"}, "notes_on_the_results": {"notes": ["Charges from +3 to −1 were calculated, in a supercell of 68 atoms whose images lie 9.6 Å apart. There, at one mean-value k-point, away from Γ, VASP relaxed 22 defect structures with PBEsol, and then, with r²SCAN, the best at each charge that the defect held. A relaxation stops, often at its first step in the second functional, once it is predicted to gain under 4 meV more in the first or 8 meV in the second, and that gain is counted. One that runs out of steps may have up to 50 meV left. The size correction (after Kumagai and Oba) uses a static permittivity of 7.2 to 7.7 by axis. Of two sites it is on the one that is lowest at a charge of −1, by 0.04 eV in PBEsol. Its other charges were started only there, and on another site its levels may differ.", "Aligned by the mean electrostatic potential, HSE06's valence-band top lies 0.69 eV below r²SCAN's, and its conduction-band bottom 0.50 eV above r²SCAN's, whose gap is 4.56 eV with the supercell's settings. These values leave out spin–orbit coupling, which hardly changes the ground state's gap. Unless it is said below, a deep level stays put while those edges move, so its depth changes by that edge's shift.", "The formation energies and levels are from single points in our DFT code with r²SCAN, at the same k-point, on the structures that VASP relaxed: the perfect cell's and the defect's at charges of +3, +2, +1, 0 and −1. The elements' energies are our DFT code's too, as the chemical potentials are. The structures, the spins, the orbitals that decide which states count and the relaxation that follows a capture are VASP's. So are r²SCAN's own gap and band edges above, and the energy by which the perfect crystal traps a carrier, which therefore compares only roughly with the energies here.", "At a charge of −1, it has 4 O at 1.86 Å, where W had 4 O at 1.77 Å. At a charge of +2, with one unpaired electron and 93% of the atoms' spin on two O, it has 5 O at 1.78 to 2.16 Å, where W had 4 O at 1.77 Å, and lies 1.7 Å off the site, and one O atom has moved 2.1 Å off its site, and two O have formed a bond of 1.38 Å.", "At a charge of +1 it or the atoms near it can rearrange, but the best such structure that was found didn't come out stable: it has 5 O at 1.81 to 2.09 Å, where W had 4 O at 1.77 Å, and lies 1.5 Å off the site, and one O atom has moved 2.5 Å off its site, and two O have formed a bond of 1.51 Å.", "At a charge of 0 the defect can capture an electron from the conduction-band bottom, which frees 4.46 eV. The energy that the atoms then give to phonons is too sensitive to the small forces that were left on the initial structure, so it isn't given, and nor is what follows from it. Any error in HSE06's gap passes into these energies. This capture is at the level (0/−1), 1.29 eV above the valence-band top and 4.46 eV below the conduction-band bottom. That isn't among the levels above, since the state at a charge of 0 misses being stable by 0.18 eV where it comes nearest. In that state, with one unpaired electron and 62% of the atoms' spin on two O, it has 4 O at 1.84 to 1.90 Å, where W had 4 O at 1.77 Å. Transitions within Nb's own d or f shells weren't calculated. The electron is taken from its band's edge, though by this method it first traps itself in this crystal, by 0.54 eV, which would lower the zero-phonon line by as much.", "O₂ is taken as no richer than at 1000 K and 1 bar, and all else is at 0 K. With the Fermi level near enough to the valence-band top, or less than 1.40 eV below the conduction-band bottom, its energy is below zero, so it would form until it had pushed the Fermi level back.", "With two or more holes, this defect may have a lower structure than the search found, since two O atoms can then bond, and not every pair was tried. So the values that this is likeliest to change aren't given, and the others are for the structures that were found."]}, "run_times": {"this_property": ["Our DFT code, r²SCAN single point (68 atoms, 8 k-points): 11 s on 16 vCPUs (AMD EPYC).", "Our DFT code, r²SCAN single point, 6 runs (68 atoms, 1 k-point): from 12 s to 1.7 min (spin-polarised, charged cell) on 4 vCPUs (Intel Xeon), summing to 6.0 min.", "Our DFT code, HSE06 single point with band energies (68 atoms, 4 k-points, bands at 3 k-points): 7.9 min on 32 vCPUs (Intel Xeon).", "Our DFT code, r²SCAN single point with band energies (68 atoms, 3×3×3 k-mesh, bands at 4 k-points): 22 s on 16 vCPUs (AMD EPYC).", "Our DFT code, r²SCAN DFPT Γ-point phonons, permittivity and Born charges with their ground state (68 atoms, 8 k-points, further k-points of its own for the field's response): 5.4 min on 16 vCPUs (AMD EPYC).", "pydefect, finite-size charge corrections, 25 runs: 2 to 3 s each on 4 vCPUs, summing to 54 s.", "Its runs, timed or not, include those on the perfect crystal, and any on an element, but not those behind its hull of competing phases."]}}